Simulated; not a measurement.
{"formula": "SrCo2(PO4)2", "space_group": "P-1", "property": "shifts of the vibrations at Γ with pressure", "method": {"name": "harmonic modes at Γ, from force constants by displacements in r²SCAN+U, in cells with 2% less and more volume, with the shape and atoms relaxed, in the same magnetic order", "program": "The DFT code, with our own scripts for the modes and their slopes", "known_error": "We haven't tested a magnet's slopes against measurement, but in 14 insulators without moments, half of 62 measured slopes, all under 10 cm⁻¹ per GPa, were met within 0.4."}, "notes": ["A Grüneisen parameter is −d ln ν/d ln V, and a slope is that times the frequency over the bulk modulus, both at zero pressure and 0 K.", "In our tests, two codes' Grüneisen parameters differed by up to 0.15 for lines above 170 cm⁻¹, and mostly by up to 0.4 for those from 90 to 150, and none under 90 was compared. For a line near 90 cm⁻¹ that pressure softens fast, they were −5.9 and −4.4.", "Polar modes are taken at their transverse frequencies.", "The cell's angles change too, so the axes' changes needn't add up to the volume's.", "The remaining notes are on the crystal's structure and ground state.", "In our tests on oxides, the gap in r²SCAN with a U missed measured ones by 0.5 eV on average, and was about as often too wide as too narrow.", "r²SCAN+U can choose the wrong magnetic order, or give one to a crystal that really has none."], "values": {"highest_mode_slope_cm-1_per_GPa": 2.5, "highest_mode_gruneisen_parameter": 0.13, "least_gruneisen_parameter_of_modes_from_50_cm-1": -0.6, "modes": [{"frequency_cm-1": 68, "symmetry": "Ag", "allowed_in": "Raman", "gruneisen_parameter": -0.6, "slope_cm-1_per_GPa": -0.7, "kinetic_energy_and_motion": "O 35%, Co 28%, Sr 21%"}, {"frequency_cm-1": 80, "symmetry": "Ag", "allowed_in": "Raman", "gruneisen_parameter": 0.7, "slope_cm-1_per_GPa": 0.9, "kinetic_energy_and_motion": "Co 32%, O 31%, Sr 22%"}, {"frequency_cm-1": 80, "symmetry": "Au", "allowed_in": "infrared", "gruneisen_parameter": 0.3, "slope_cm-1_per_GPa": 0.3, "kinetic_energy_and_motion": "Co 50%, O 39%"}, {"frequency_cm-1": 88, "symmetry": "Ag", "allowed_in": "Raman", "gruneisen_parameter": 0.5, "slope_cm-1_per_GPa": 0.8, "kinetic_energy_and_motion": "Co 44%, O 37%"}, {"frequency_cm-1": 99, "symmetry": "Ag", "allowed_in": "Raman", "gruneisen_parameter": 1.3, "slope_cm-1_per_GPa": 2.0, "kinetic_energy_and_motion": "O 50%, Co 35%"}, {"frequency_cm-1": 109, "symmetry": "Au", "allowed_in": "infrared", "gruneisen_parameter": 0.4, "slope_cm-1_per_GPa": 0.6, "kinetic_energy_and_motion": "O 42%, Co 35%, Sr 16%"}, {"frequency_cm-1": 111, "symmetry": "Ag", "allowed_in": "Raman", "gruneisen_parameter": 0.5, "slope_cm-1_per_GPa": 0.9, "kinetic_energy_and_motion": "Co 39%, O 32%, Sr 21%"}, {"frequency_cm-1": 118, "symmetry": "Ag", "allowed_in": "Raman", "gruneisen_parameter": 1.8, "slope_cm-1_per_GPa": 3.4, "kinetic_energy_and_motion": "Sr 61%, O 21%"}, {"frequency_cm-1": 122, "symmetry": "Au", "allowed_in": "infrared", "gruneisen_parameter": 1.6, "slope_cm-1_per_GPa": 3.1, "kinetic_energy_and_motion": "Sr 43%, O 28%, Co 19%"}, {"frequency_cm-1": 129, "symmetry": "Au", "allowed_in": "infrared", "gruneisen_parameter": 1.6, "slope_cm-1_per_GPa": 3.4, "kinetic_energy_and_motion": "Sr 52%, O 27%, Co 17%"}, {"frequency_cm-1": 134, "symmetry": "Ag", "allowed_in": "Raman", "gruneisen_parameter": 1.1, "slope_cm-1_per_GPa": 2.5, "kinetic_energy_and_motion": "Sr 46%, O 30%, Co 21%"}, {"frequency_cm-1": 139, "symmetry": "Au", "allowed_in": "infrared", "gruneisen_parameter": -0.3, "slope_cm-1_per_GPa": -0.8, "kinetic_energy_and_motion": "O 48%, Co 44%"}, {"frequency_cm-1": 139, "symmetry": "Ag", "allowed_in": "Raman", "gruneisen_parameter": 1.1, "slope_cm-1_per_GPa": 2.4, "kinetic_energy_and_motion": "O 61%, Co 22%"}, {"frequency_cm-1": 142, "symmetry": "Ag", "allowed_in": "Raman", "gruneisen_parameter": 1.6, "slope_cm-1_per_GPa": 3.6, "kinetic_energy_and_motion": "O 39%, Sr 39%, Co 16%"}, {"frequency_cm-1": 144, "symmetry": "Ag", "allowed_in": "Raman", "gruneisen_parameter": 1.0, "slope_cm-1_per_GPa": 2.2, "kinetic_energy_and_motion": "O 67%, Sr 20%"}, {"frequency_cm-1": 147, "symmetry": "Au", "allowed_in": "infrared", "gruneisen_parameter": 1.0, "slope_cm-1_per_GPa": 2.4, "kinetic_energy_and_motion": "O 72%"}, {"frequency_cm-1": 155, "symmetry": "Au", "allowed_in": "infrared", "gruneisen_parameter": 0.1, "slope_cm-1_per_GPa": 0.1, "kinetic_energy_and_motion": "O 66%"}, {"frequency_cm-1": 167, "symmetry": "Au", "allowed_in": "infrared", "gruneisen_parameter": 1.1, "slope_cm-1_per_GPa": 3.0, "kinetic_energy_and_motion": "O 75%"}, {"frequency_cm-1": 168, "symmetry": "Ag", "allowed_in": "Raman", "gruneisen_parameter": 0.1, "slope_cm-1_per_GPa": 0.2, "kinetic_energy_and_motion": "O 57%, Co 25%"}, {"frequency_cm-1": 178, "symmetry": "Ag", "allowed_in": "Raman", "gruneisen_parameter": 1.11, "slope_cm-1_per_GPa": 3.2, "kinetic_energy_and_motion": "O 68%, Co 20%; turns PO₄ groups"}, {"frequency_cm-1": 179, "symmetry": "Au", "allowed_in": "infrared", "gruneisen_parameter": 1.24, "slope_cm-1_per_GPa": 3.5, "kinetic_energy_and_motion": "O 71%, Co 19%; turns PO₄ groups"}, {"frequency_cm-1": 181, "symmetry": "Au", "allowed_in": "infrared", "gruneisen_parameter": 1.82, "slope_cm-1_per_GPa": 5.3, "kinetic_energy_and_motion": "Sr 64%, O 19%"}, {"frequency_cm-1": 195, "symmetry": "Ag", "allowed_in": "Raman", "gruneisen_parameter": 1.32, "slope_cm-1_per_GPa": 4.1, "kinetic_energy_and_motion": "O 36%, Co 29%, Sr 25%"}, {"frequency_cm-1": 210, "symmetry": "Au", "allowed_in": "infrared", "gruneisen_parameter": 0.42, "slope_cm-1_per_GPa": 1.4, "kinetic_energy_and_motion": "Co 49%, O 44%"}, {"frequency_cm-1": 235, "symmetry": "Ag", "allowed_in": "Raman", "gruneisen_parameter": 1.36, "slope_cm-1_per_GPa": 5.1, "kinetic_energy_and_motion": "O 45%, Co 38%"}, {"frequency_cm-1": 238, "symmetry": "Au", "allowed_in": "infrared", "gruneisen_parameter": 1.23, "slope_cm-1_per_GPa": 4.7, "kinetic_energy_and_motion": "O 51%, Co 43%"}, {"frequency_cm-1": 240, "symmetry": "Ag", "allowed_in": "Raman", "gruneisen_parameter": 1.25, "slope_cm-1_per_GPa": 4.8, "kinetic_energy_and_motion": "O 55%, Co 30%"}, {"frequency_cm-1": 256, "symmetry": "Au", "allowed_in": "infrared", "gruneisen_parameter": 0.67, "slope_cm-1_per_GPa": 2.7, "kinetic_energy_and_motion": "O 44%, Co 41%"}, {"frequency_cm-1": 257, "symmetry": "Ag", "allowed_in": "Raman", "gruneisen_parameter": 1.0, "slope_cm-1_per_GPa": 4.1, "kinetic_energy_and_motion": "O 51%, Co 34%"}, {"frequency_cm-1": 264, "symmetry": "Au", "allowed_in": "infrared", "gruneisen_parameter": 0.86, "slope_cm-1_per_GPa": 3.6, "kinetic_energy_and_motion": "O 51%, Co 41%"}, {"frequency_cm-1": 266, "symmetry": "Ag", "allowed_in": "Raman", "gruneisen_parameter": 0.52, "slope_cm-1_per_GPa": 2.2, "kinetic_energy_and_motion": "O 58%, Co 36%"}, {"frequency_cm-1": 310, "symmetry": "Ag", "allowed_in": "Raman", "gruneisen_parameter": 1.12, "slope_cm-1_per_GPa": 5.6, "kinetic_energy_and_motion": "O 60%, Co 21%, P 17%"}, {"frequency_cm-1": 314, "symmetry": "Au", "allowed_in": "infrared", "gruneisen_parameter": 0.92, "slope_cm-1_per_GPa": 4.6, "kinetic_energy_and_motion": "O 82%; turns PO₄ groups"}, {"frequency_cm-1": 329, "symmetry": "Ag", "allowed_in": "Raman", "gruneisen_parameter": 1.05, "slope_cm-1_per_GPa": 5.5, "kinetic_energy_and_motion": "O 71%, Co 19%"}, {"frequency_cm-1": 334, "symmetry": "Au", "allowed_in": "infrared", "gruneisen_parameter": 0.86, "slope_cm-1_per_GPa": 4.6, "kinetic_energy_and_motion": "O 61%, Co 22%, P 16%"}, {"frequency_cm-1": 344, "symmetry": "Au", "allowed_in": "infrared", "gruneisen_parameter": 0.71, "slope_cm-1_per_GPa": 3.9, "kinetic_energy_and_motion": "O 64%, Co 28%"}, {"frequency_cm-1": 347, "symmetry": "Ag", "allowed_in": "Raman", "gruneisen_parameter": 1.2, "slope_cm-1_per_GPa": 6.7, "kinetic_energy_and_motion": "O 50%, Co 34%, P 16%"}, {"frequency_cm-1": 352, "symmetry": "Au", "allowed_in": "infrared", "gruneisen_parameter": 1.2, "slope_cm-1_per_GPa": 6.7, "kinetic_energy_and_motion": "O 59%, Co 25%, P 15%"}, {"frequency_cm-1": 360, "symmetry": "Ag", "allowed_in": "Raman", "gruneisen_parameter": 0.55, "slope_cm-1_per_GPa": 3.2, "kinetic_energy_and_motion": "O 79%, Co 17%"}, {"frequency_cm-1": 383, "symmetry": "Au", "allowed_in": "infrared", "gruneisen_parameter": 0.59, "slope_cm-1_per_GPa": 3.6, "kinetic_energy_and_motion": "O 99%; bends PO₄ groups"}, {"frequency_cm-1": 384, "symmetry": "Ag", "allowed_in": "Raman", "gruneisen_parameter": 0.59, "slope_cm-1_per_GPa": 3.6, "kinetic_energy_and_motion": "O 94%; bends PO₄ groups"}, {"frequency_cm-1": 400, "symmetry": "Au", "allowed_in": "infrared", "gruneisen_parameter": 0.4, "slope_cm-1_per_GPa": 2.6, "kinetic_energy_and_motion": "O 84%; bends PO₄ groups"}, {"frequency_cm-1": 407, "symmetry": "Ag", "allowed_in": "Raman", "gruneisen_parameter": 0.59, "slope_cm-1_per_GPa": 3.9, "kinetic_energy_and_motion": "O 83%; bends PO₄ groups"}, {"frequency_cm-1": 480, "symmetry": "Au", "allowed_in": "infrared", "gruneisen_parameter": 0.12, "slope_cm-1_per_GPa": 0.9, "kinetic_energy_and_motion": "O 84%; bends PO₄ groups"}, {"frequency_cm-1": 483, "symmetry": "Ag", "allowed_in": "Raman", "gruneisen_parameter": 0.24, "slope_cm-1_per_GPa": 1.9, "kinetic_energy_and_motion": "O 87%; bends PO₄ groups"}, {"frequency_cm-1": 523, "symmetry": "Au", "allowed_in": "infrared", "gruneisen_parameter": -0.06, "slope_cm-1_per_GPa": -0.5, "kinetic_energy_and_motion": "O 68%, P 30%; bends PO₄ groups"}, {"frequency_cm-1": 526, "symmetry": "Ag", "allowed_in": "Raman", "gruneisen_parameter": 0.24, "slope_cm-1_per_GPa": 2.0, "kinetic_energy_and_motion": "O 77%, P 19%; bends PO₄ groups"}, {"frequency_cm-1": 539, "symmetry": "Ag", "allowed_in": "Raman", "gruneisen_parameter": 0.41, "slope_cm-1_per_GPa": 3.5, "kinetic_energy_and_motion": "O 88%; bends PO₄ groups"}, {"frequency_cm-1": 553, "symmetry": "Au", "allowed_in": "infrared", "gruneisen_parameter": 0.54, "slope_cm-1_per_GPa": 4.7, "kinetic_energy_and_motion": "O 86%; bends PO₄ groups"}, {"frequency_cm-1": 567, "symmetry": "Ag", "allowed_in": "Raman", "gruneisen_parameter": 0.36, "slope_cm-1_per_GPa": 3.3, "kinetic_energy_and_motion": "O 81%; bends PO₄ groups"}, {"frequency_cm-1": 568, "symmetry": "Au", "allowed_in": "infrared", "gruneisen_parameter": 0.52, "slope_cm-1_per_GPa": 4.7, "kinetic_energy_and_motion": "O 86%; bends PO₄ groups"}, {"frequency_cm-1": 594, "symmetry": "Au", "allowed_in": "infrared", "gruneisen_parameter": 0.29, "slope_cm-1_per_GPa": 2.8, "kinetic_energy_and_motion": "O 70%, P 26%; bends PO₄ groups"}, {"frequency_cm-1": 597, "symmetry": "Ag", "allowed_in": "Raman", "gruneisen_parameter": 0.27, "slope_cm-1_per_GPa": 2.6, "kinetic_energy_and_motion": "O 69%, P 27%; bends PO₄ groups"}, {"frequency_cm-1": 599, "symmetry": "Au", "allowed_in": "infrared", "gruneisen_parameter": 0.25, "slope_cm-1_per_GPa": 2.4, "kinetic_energy_and_motion": "O 72%, P 26%; bends PO₄ groups"}, {"frequency_cm-1": 606, "symmetry": "Ag", "allowed_in": "Raman", "gruneisen_parameter": 0.21, "slope_cm-1_per_GPa": 2.0, "kinetic_energy_and_motion": "O 74%, P 24%; bends PO₄ groups"}, {"frequency_cm-1": 620, "symmetry": "Au", "allowed_in": "infrared", "gruneisen_parameter": 0.28, "slope_cm-1_per_GPa": 2.8, "kinetic_energy_and_motion": "O 74%, P 24%; bends PO₄ groups"}, {"frequency_cm-1": 628, "symmetry": "Ag", "allowed_in": "Raman", "gruneisen_parameter": 0.32, "slope_cm-1_per_GPa": 3.2, "kinetic_energy_and_motion": "O 77%, P 20%; bends PO₄ groups"}, {"frequency_cm-1": 648, "symmetry": "Ag", "allowed_in": "Raman", "gruneisen_parameter": 0.49, "slope_cm-1_per_GPa": 5.0, "kinetic_energy_and_motion": "O 79%, P 18%; bends PO₄ groups"}, {"frequency_cm-1": 655, "symmetry": "Au", "allowed_in": "infrared", "gruneisen_parameter": 0.5, "slope_cm-1_per_GPa": 5.3, "kinetic_energy_and_motion": "O 83%; bends PO₄ groups"}, {"frequency_cm-1": 913, "symmetry": "Au", "allowed_in": "infrared", "gruneisen_parameter": 0.44, "slope_cm-1_per_GPa": 6.4, "kinetic_energy_and_motion": "O 73%, P 26%; stretches P–O"}, {"frequency_cm-1": 943, "symmetry": "Ag", "allowed_in": "Raman", "gruneisen_parameter": 0.42, "slope_cm-1_per_GPa": 6.3, "kinetic_energy_and_motion": "O 82%, P 17%; stretches P–O"}, {"frequency_cm-1": 948, "symmetry": "Au", "allowed_in": "infrared", "gruneisen_parameter": 0.36, "slope_cm-1_per_GPa": 5.5, "kinetic_energy_and_motion": "O 87%; stretches P–O"}, {"frequency_cm-1": 964, "symmetry": "Ag", "allowed_in": "Raman", "gruneisen_parameter": 0.35, "slope_cm-1_per_GPa": 5.3, "kinetic_energy_and_motion": "O 99%; stretches P–O symmetrically"}, {"frequency_cm-1": 974, "symmetry": "Au", "allowed_in": "infrared", "gruneisen_parameter": 0.32, "slope_cm-1_per_GPa": 5.0, "kinetic_energy_and_motion": "O 88%; stretches P–O"}, {"frequency_cm-1": 990, "symmetry": "Ag", "allowed_in": "Raman", "gruneisen_parameter": 0.27, "slope_cm-1_per_GPa": 4.3, "kinetic_energy_and_motion": "O 77%, P 22%; stretches P–O"}, {"frequency_cm-1": 993, "symmetry": "Au", "allowed_in": "infrared", "gruneisen_parameter": 0.27, "slope_cm-1_per_GPa": 4.3, "kinetic_energy_and_motion": "O 70%, P 30%; stretches P–O antisymmetrically"}, {"frequency_cm-1": 1004, "symmetry": "Ag", "allowed_in": "Raman", "gruneisen_parameter": 0.36, "slope_cm-1_per_GPa": 5.8, "kinetic_energy_and_motion": "O 61%, P 39%; stretches P–O antisymmetrically"}, {"frequency_cm-1": 1008, "symmetry": "Au", "allowed_in": "infrared", "gruneisen_parameter": 0.39, "slope_cm-1_per_GPa": 6.3, "kinetic_energy_and_motion": "O 59%, P 41%; stretches P–O antisymmetrically"}, {"frequency_cm-1": 1009, "symmetry": "Ag", "allowed_in": "Raman", "gruneisen_parameter": 0.43, "slope_cm-1_per_GPa": 6.9, "kinetic_energy_and_motion": "O 60%, P 40%; stretches P–O antisymmetrically"}, {"frequency_cm-1": 1063, "symmetry": "Au", "allowed_in": "infrared", "gruneisen_parameter": 0.2, "slope_cm-1_per_GPa": 3.4, "kinetic_energy_and_motion": "O 57%, P 43%; stretches P–O antisymmetrically"}, {"frequency_cm-1": 1068, "symmetry": "Au", "allowed_in": "infrared", "gruneisen_parameter": 0.23, "slope_cm-1_per_GPa": 4.0, "kinetic_energy_and_motion": "O 63%, P 37%; stretches P–O antisymmetrically"}, {"frequency_cm-1": 1070, "symmetry": "Ag", "allowed_in": "Raman", "gruneisen_parameter": 0.2, "slope_cm-1_per_GPa": 3.4, "kinetic_energy_and_motion": "O 59%, P 41%; stretches P–O antisymmetrically"}, {"frequency_cm-1": 1085, "symmetry": "Ag", "allowed_in": "Raman", "gruneisen_parameter": 0.23, "slope_cm-1_per_GPa": 3.9, "kinetic_energy_and_motion": "O 60%, P 40%; stretches P–O antisymmetrically"}, {"frequency_cm-1": 1134, "symmetry": "Ag", "allowed_in": "Raman", "gruneisen_parameter": 0.05, "slope_cm-1_per_GPa": 1.0, "kinetic_energy_and_motion": "O 57%, P 43%; stretches P–O antisymmetrically"}, {"frequency_cm-1": 1156, "symmetry": "Au", "allowed_in": "infrared", "gruneisen_parameter": 0.13, "slope_cm-1_per_GPa": 2.5, "kinetic_energy_and_motion": "O 57%, P 43%; stretches P–O antisymmetrically"}], "bulk_modulus_GPa": 63, "percent_change_of_axes_for_1_percent_of_volume": {"a": 0.25, "b": 0.28, "c": 0.37}}, "structure": {"cell": {"a": 5.02, "b": 8.661, "c": 9.294, "alpha": 114.27, "beta": 102.92, "gamma": 92.97}, "sites": [["Sr", "2i", 0.225, 0.2336, 0.0531], ["Co", "2i", 0.1592, 0.4174, 0.706], ["Co", "2i", 0.3845, 0.1082, 0.4145], ["P", "2i", 0.106, 0.7805, 0.6894], ["P", "2i", 0.3066, 0.7081, 0.187], ["O", "2i", 0.0088, 0.3347, 0.8414], ["O", "2i", 0.0092, 0.6196, 0.7066], ["O", "2i", 0.0267, 0.9355, 0.8186], ["O", "2i", 0.0695, 0.2313, 0.4783], ["O", "2i", 0.3553, 0.7538, 0.0535], ["O", "2i", 0.4165, 0.7958, 0.6992], ["O", "2i", 0.423, 0.8662, 0.3588], ["O", "2i", 0.4406, 0.5568, 0.2007]], "relaxed_in": "r²SCAN+U (U = 2.3 eV on Co)", "starting_structure": "a calculated one from the Materials Project"}, "ground_state": {"method": "r²SCAN+U", "program": "dft", "energy_above_hull_meV_per_atom": 0, "magnetic_order": "ferrimagnetic"}, "notes_on_the_results": {"notes": ["A separate calculation of its harmonic spectrum, by frozen waves, found no imaginary mode at its own wavevectors.", "The remaining notes are on the crystal's structure and ground state.", "Its opposed Co moments are equal, as in an antiferromagnet, and it counts as ferrimagnetic only because no symmetry relates their sites."]}, "run_times": {"this_property": ["r²SCAN+U relaxation in a fixed cell, 11 runs (26 atoms, 128 k-points, spin-polarised): from 62 s (3 steps) to 3.0 min (5 steps) on 16 vCPUs, summing to 21 min.", "r²SCAN+U finite-difference Γ-point phonons with their ground state, 3 runs (26 atoms, 36 k-points, spin-polarised): 35 to 44 min each on 16 vCPUs (Intel Xeon), summing to 2.0 h.", "Together these used 38 vCPU-hours."]}}